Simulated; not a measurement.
{"formula": "MnHf3Se8", "space_group": "R-3m", "property": "Bader charges", "method": {"name": "r²SCAN+rVV10, with Bader's analysis of the density", "program": "our DFT code", "known_error": "In our tests on over 100 crystals, our DFT code's and VASP's mean charges of an element differed by 0.01 e in the median, and by about 0.3 e at most, in perchlorates, where our DFT code's match a calculation with all the electrons."}, "notes": ["Sites are numbered by element in the order of the structure's list, and are given only where an element's atoms differ by 0.05 e or more.", "A Bader charge is not an oxidation state: in a salt it's usually smaller, and in an alloy it also counts how the atoms share the space.", "Our own script averages the atoms' charges, and gives any maximum of the density on a bond between two like atoms of a non-metal or metalloid to those atoms.", "Electrons between the atoms, as in an electride, count as an atom's unless the density has a maximum there.", "The values leave out spin–orbit coupling.", "The remaining notes are on the crystal's structure and ground state.", "Without a U, r²SCAN+rVV10 can turn an insulating sulfide or selenide with moments into a metal, as r²SCAN did GaV₄S₈ in our tests, though most such metals had no gap in HSE06 either.", "r²SCAN+rVV10 can give a metal moments that are too large, or that the real one lacks, and can choose the wrong order."], "values": {"mean_charges_e": {"Mn": 1.18, "Hf": 2.08, "Se": -0.93}, "charges_of_unlike_sites_e": {"Se1": -1.02, "Se2": -0.89}, "mean_basin_volumes_Å3": {"Mn": 10.7, "Hf": 12.9, "Se": 31.1}}, "structure": {"cell": {"a": 7.388, "c": 18.908}, "sites": [["Mn", "3a", 0, 0, 0], ["Hf", "9e", 0.5, 0, 0], ["Se", "6c", 0, 0, 0.25], ["Se", "18h", 0.1597, 0.8403, 0.081]], "relaxed_in": "r²SCAN+rVV10", "starting_structure": "a calculated one from the Alexandria database"}, "ground_state": {"method": "r²SCAN+rVV10", "program": "our DFT code", "energy_above_hull_meV_per_atom": 50, "magnetic_order": "ferromagnetic"}, "notes_on_the_results": {"notes": ["The remaining notes are on the crystal's structure and ground state.", "The crystal's relaxation began in space group C2/m with 12 atoms in the primitive cell, and ended within 0.03 Å of the higher symmetry of space group R-3m."]}, "run_times": {"this_property": ["Our DFT code, r²SCAN+rVV10 single point with Bader charges (12 atoms, 432 k-points, spin-polarised): 62 s on 16 vCPUs (AMD EPYC)."]}}